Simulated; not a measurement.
{"formula": "CeAuAsO", "space_group": "P4/nmm", "property": "a calculation that gave no result", "of": {"calculation": "magnetocrystalline anisotropy", "settings": {"functional": "r2SCAN", "self-consistent": false}}, "method": {"name": "magnetocrystalline anisotropy, for the crystal as relaxed in r²SCAN", "program": "dft"}, "notes": ["The remaining notes are on the crystal's structure and ground state.", "r²SCAN leaves the 4f electron of trivalent Ce at the Fermi level, which can make an insulator a metal. A partly filled 4f shell has several states in r²SCAN, and a calculation can end in one that is up to 0.1 eV per atom above the lowest."], "caution": "The crystal's structure or ground state is in some doubt; see the notes after the results.", "structure": {"origin_choice": 2, "cell": {"a": 4.045, "c": 8.694}, "sites": [["Ce", "2c", 0.25, 0.25, 0.3599], ["Au", "2a", 0.75, 0.25, 0], ["As", "2c", 0.25, 0.25, 0.7971], ["O", "2b", 0.75, 0.25, 0.5]], "relaxed_in": "r²SCAN", "starting_structure": "a calculated one, made by putting other elements into a structure from the Materials Project or the Crystallography Open Database and relaxing it with the learned potential PET-OMat"}, "ground_state": {"method": "r²SCAN", "program": "dft", "energy_above_hull_meV_per_atom": 42, "magnetic_order": "antiferromagnetic", "kind_of_order_is_decided_in_this_method": false}, "notes_on_the_results": {"notes": ["The anisotropy is not settled, since the spins' response to spin–orbit coupling could not be solved.", "The remaining notes are on the crystal's structure and ground state.", "The magnetic order is undecided, since the lowest states are too close to rank with confidence. Only some starts reach its moments, and DFT often gives such a metal moments that the real one lacks, so this one's may not be real.", "Spin–orbit coupling takes the ground state's density of states at the Fermi level from 0.42 to 0.54 per eV per atom."]}, "run_times": {"this_calculation": ["r²SCAN single point with force-theorem magnetic anisotropy, stopped by an error (16 atoms, 243 k-points, spin-polarised): 82 s on 16 vCPUs (Intel Xeon)."]}}